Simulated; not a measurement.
{"capacitor": "A film of polar (Pca2₁) ZrO₂ (001), 8 cation planes thick, at the polar bulk's lattice, between Ta-ended TaN(111) electrodes", "model": "It's a periodic stack at 0 K, which starts as one domain with abrupt, coherent interfaces, though the search may move their outermost anions. One slab of the electrode joins the film's top to the next image's bottom, which shorts the capacitor. The cell's area is 80.0 Å², each plane has 6 of the film's cations, and the electrodes are strained onto it. Unless a change is named, the film starts stoichiometric, with each face ending in half of a plane of O, one for each outermost cation. Polarisation is counted from the cubic fluorite's, with every O kept between its two planes of cations.", "method": "Plane-wave PAW DFT in VASP 6.6.1 at 520 eV, with 2 irreducible k-points, Gaussian smearing of 0.15 eV and no spin. For each face the learned potential PET-MAD proposed structures, from a basin-hopping search of the registry and the outermost atoms' places, at one orientation of the electrode. Where it found several low ones, they were ranked by three DFT steps each, in a film of 6 cation planes whose middle was held as in the bulk. The whole stack's atoms and its third cell vector were then relaxed in r²SCAN+rVV10, with PET-MAD proposing the steps. Every other method is a single point on that structure. A barrier is the distance from the Fermi level to the film's band edge, extrapolated to its outermost cations along the straight line of the electrostatic potential at its middle's atoms, whose slope is the field. In a polar (001) fluorite that line is fitted with a tail from each face, which falls to 31% a plane, so its field is the one that the middle would have without the faces' distortions. r²SCAN+rVV10's edges are those of a crystal that repeats the film's middle, on a Γ-centred mesh and without spin–orbit coupling. Each other method's edges are those, moved by its difference from r²SCAN+rVV10 in the bulk. r²SCAN+rVV10, PBEsol, LDA and RPBE, whose gaps are too small, are each self-consistent in the whole stack, as is TASK, whose gap is wider. The values with HSE06's edges keep r²SCAN+rVV10's potential and Fermi level in the stack. The polarisation is the Berry phase of the crystal that repeats the middle, and the displacement field adds the electrons' response to the film's field, by PBEsol's optical permittivity. A layer's offset is null where it lacks a fifth or more of the bulk's anions. A contact is a pair within 1.2 times the sum of its covalent radii, and isn't a bond where anions lie between two metals.", "known_errors": "These ideal interfaces miss our marks against measured ones, which are rough, oxidised and full of defects. Our 52 barriers with HSE06's edges are a mean of 0.6 eV (28%) off, counting three that we couldn't calculate as wholly wrong, and their changes between electrodes 0.47 eV (94%), with 71% of signs right. In GaN the Fermi level always came out too near the valence band, by up to 1.2 eV. In our own tests, HSE06 in the whole stack differed from its edges alone by a mean of 0.15 eV, and by up to 0.7 (25%). An electrode twice as thick moved two stacks' barriers by up to 0.07 eV (3%), and Quantum ESPRESSO matched VASP's PBEsol barriers to a mean of 0.01 eV (under 1%). The barriers' changes on switching also miss our mark. Eight are a mean of 0.7 eV (130%) from measured ones, which is worse than guessing no change. SrRuO₃'s screening length on BaTiO₃ is 2.1 and 3.4 times two measured ones. An electrode twice as thick moved two stacks' changes by 0.05 eV (14 and 10%). Faces of nearly the same energy can have very different barriers, and the search can miss a lower one. Between HfO₂, Hf₀.₅Zr₀.₅O₂ and ZrO₂ on one electrode, beyond the usual shift between those films, 30% of the barriers differed by over 0.25 eV (14% of their mean), and the worst by 2.5 eV, which can reverse the change on switching. So such a difference may come from the face that was found, and not from the film or electrode.", "numerical_checks": "The relaxation took 7 DFT points, and left a largest force of 0.020 eV/Å. With the faces' tails fitted, r²SCAN+rVV10's voltage across the film, as the top's barrier less the bottom's, is 0.76 V, where a plain line gives 0.58. A single point with spin ended with no moment over 0.05 µB. A finer k-mesh moves PBEsol's barriers by up to 0.013 eV (0.3% of its gap), and the voltage across the film from 0.695 to 0.701 V (by 1%).", "the_film's_bulk": {"lattice": "stress-free", "atoms_in_its_cell": 12, "that_cell's_r²SCAN+rVV10_edges_A": [5.269, 5.059, 5.081], "angles_deg": [90.0, 90.0, 90.0], "gaps_eV": {"r²SCAN+rVV10": 4.39, "PBEsol": 3.83, "LDA": 3.79, "RPBE": 3.93, "TASK": 5.1, "HSE06": 5.53}, "the_polar_phase's_r²SCAN+rVV10_polarisation_across_the_film_uC_per_cm2": 54.3, "its_PBEsol_optical_permittivity": 5.43}, "the_electrodes": {"crystal": "rock-salt TaN", "face": "Ta-ended TaN(111)", "r²SCAN+rVV10_bulk_a_b_c_A": [4.387, 4.387, 4.387], "principal_strains_to_fit_the_film_percent": [-1.9, -2.2], "atomic_planes": 7, "atoms_in_its_first_plane": {"Ta": 10}}, "on_switching": {"about": "The downward state is the upward one inverted. Each polarity has its own lowest interfaces, so these include any change in their bonding or registry, which a real electrode may not follow. The effective screening length is ε₀ times the barrier's change over the displacement field's, and is negative where that bonding outweighs the imperfect screening.", "either_electrode": {"electron_barrier_with_the_polarisation_pointing_away_less_towards_it_eV": {"r²SCAN+rVV10": -0.76, "PBEsol": -0.69, "LDA": -0.69, "RPBE": -0.72, "TASK": -0.84, "the_methods_agree_in_sign": "yes", "PBEsol_on_a_finer_k-mesh": -0.7}, "r²SCAN+rVV10_effective_screening_length_A": -0.053}}, "polarised_upwards": {"outcome": "It stays polar, with 114% of the bulk's polarisation across its middle.", "between_the_outermost_cation_planes_A": 17.66, "barriers_at_the_bottom_and_top_eV": {"HSE06's edges on r²SCAN+rVV10's line-up": {"for_electrons": [1.24, 2.0], "for_holes": [4.32, 3.56]}, "r²SCAN+rVV10": {"for_electrons": [0.83, 1.59], "for_holes": [3.6, 2.84]}, "PBEsol": {"for_electrons": [0.66, 1.35], "for_holes": [3.2, 2.5]}, "LDA": {"for_electrons": [0.63, 1.32], "for_holes": [3.19, 2.49]}, "RPBE": {"for_electrons": [0.7, 1.42], "for_holes": [3.26, 2.54]}, "TASK": {"for_electrons": [1.05, 1.89], "for_holes": [4.08, 3.25]}, "PBEsol_on_a_finer_k-mesh": {"for_electrons": [0.67, 1.37], "for_holes": [3.19, 2.49]}}, "upward_field_in_the_film_MV_per_cm": {"r²SCAN+rVV10": 4.3, "PBEsol": 3.9, "LDA": 3.9, "RPBE": 4.1, "TASK": 4.7}, "r²SCAN+rVV10_in_the_middle": {"upward_polarisation_of_its_structure_at_no_field_uC_per_cm2": 61.8, "upward_displacement_field_uC_per_cm2": 63.8, "strain_across_the_film_percent": -0.4}, "r²SCAN+rVV10_cation_planes_from_the_bottom": {"height_A": [0.0, 2.49, 5.03, 7.57, 10.1, 12.63, 15.15, 17.66], "cations'_offset_above_their_layer's_anions_A": [null, 0.31, 0.32, 0.32, 0.33, 0.33, 0.33, null], "that_offset_in_the_bulk_A": [0.29, 0.29, 0.29, 0.29, 0.29, 0.29, 0.29, 0.29], "states_at_the_Fermi_level_per_eV_and_cation": [0.17, 0.0086, 0.00084, 0.0001, 5.6e-05, 0.00075, 0.0072, 0.17], "cations'_mean_Bader_charge_e": [2.34, 2.67, 2.68, 2.68, 2.68, 2.68, 2.67, 2.14]}, "r²SCAN+rVV10_interfaces": {"bottom": {"outermost_cations_to_the_electrode's_first_plane_A": 2.86, "that_plane's_buckling_A": 0.17, "outermost_non-metals'_heights_beyond_those_cations_A": {"O": [1.49, 1.55, 1.56, 1.57, 1.64, 1.64]}, "contacts_from_the_film_to_the_electrode": [{"pair": "O–Ta", "per_nm2": 22.5, "shortest_and_mean_A": [2.12, 2.18]}, {"pair": "Zr–Ta", "per_nm2": 26.3, "shortest_and_mean_A": [2.95, 3.51]}], "Bader_charge_of_the_electrode's_nearer_half_e_per_nm2": 5.01, "outermost_non-metals'_mean_Bader_charges_e": {"O": -1.35}, "search": "PET-MAD relaxed 192 structures, and DFT tried 4. In J/m² over the chosen one they had 0.02, 0.00, 0.23, 0.24 in r²SCAN+rVV10, roughly, and -0.02, 0.00, 0.17, 0.29 on PET-MAD."}, "top": {"outermost_cations_to_the_electrode's_first_plane_A": 2.54, "that_plane's_buckling_A": 0.41, "outermost_non-metals'_heights_beyond_those_cations_A": {"O": [0.26, 0.3, 0.49, 0.51, 1.06, 1.16]}, "contacts_from_the_film_to_the_electrode": [{"pair": "O–Ta", "per_nm2": 11.3, "shortest_and_mean_A": [2.02, 2.13]}, {"pair": "Zr–Ta", "per_nm2": 30.0, "shortest_and_mean_A": [2.9, 3.34]}], "Bader_charge_of_the_electrode's_nearer_half_e_per_nm2": 1.63, "outermost_non-metals'_mean_Bader_charges_e": {"O": -1.33}, "search": "PET-MAD relaxed 192 structures, and DFT tried 4. In J/m² over the chosen one they had 0.35, 0.29, 0.47, 0.00 in r²SCAN+rVV10, roughly, and -0.11, -0.10, -0.08, 0.00 on PET-MAD."}}, "r²SCAN+rVV10_structure": {"formula": "O96Zr48Ta40N30", "cell_A": [[5.269, 0.0, 0.0], [0.0, 15.177, 0.0], [1.736, 0.96, 31.1]], "only_these_atoms_are_printed": "those from 0.7 Å inside the outermost cations' planes to 3.7 Å outside", "atoms_x_y_z_A": "Ta 3.20 8.12 -2.95; Ta 0.54 9.60 -2.90; Ta 0.54 6.61 -2.89; Ta 3.22 11.14 -2.88; Ta 3.23 2.03 -2.86; Ta 3.22 14.17 -2.84; Ta 0.60 0.48 -2.83; Ta 3.20 5.08 -2.82; Ta 0.55 12.62 -2.81; Ta 0.58 3.59 -2.78; O 4.05 9.55 -1.64; O 1.46 8.08 -1.64; O 4.01 6.68 -1.57; O 4.05 12.63 -1.56; O 1.42 5.23 -1.55; O 1.40 14.07 -1.49; Zr 2.45 2.52 -0.06; Zr 5.10 4.97 -0.06; Zr 2.47 12.71 -0.03; Zr 5.11 0.02 -0.02; Zr 5.15 10.12 0.07; Zr 2.51 7.53 0.10; O 0.77 11.77 0.70; O 3.39 11.04 0.70; Zr 2.93 4.91 17.61; Zr 2.69 10.06 17.63; Zr 0.01 12.68 17.64; Zr 0.25 2.69 17.65; Zr 0.22 7.80 17.71; Zr 2.84 14.98 17.75; O 1.94 11.98 17.92; O 4.61 10.74 17.96; O 1.88 6.55 18.15; O 4.31 1.18 18.18; O 1.74 1.38 18.72; O 4.71 6.10 18.83; Ta 1.86 12.10 19.96; Ta 4.46 10.65 20.01; Ta 1.49 5.97 20.06; Ta 4.32 1.44 20.18; Ta 4.17 4.53 20.22; Ta 1.51 2.92 20.27; Ta 4.32 13.62 20.32; Ta 4.21 7.54 20.34; Ta 1.62 9.13 20.36; Ta 1.55 15.16 20.37"}}, "notes_on_the_results": {"doubts": ["In this stack, the bottom electrode's plane 1, counted from the film, slid over the next by 1.7 Å, out of its crystal's stacking."]}, "run_times": ["r²SCAN+rVV10 relaxation of the film's bulk crystal in VASP (12 atoms): 608 s on 32 vCPUs (AMD EPYC).", "r²SCAN+rVV10, PBEsol, LDA, RPBE, TASK band edges of the film's bulk crystal in VASP (12 atoms): 92 s on 32 vCPUs (AMD EPYC).", "HSE06 band edges of the film's bulk crystal in VASP (12 atoms): 2,387 s on 32 vCPUs (AMD EPYC).", "r²SCAN+rVV10 Berry phases and PBEsol optical permittivity of the film's bulk crystal in VASP (12 atoms): 736 s on 32 vCPUs (AMD EPYC).", "r²SCAN+rVV10 relaxation of an electrode's bulk crystal in VASP (8 atoms): 528 s on 16 vCPUs (AMD EPYC).", "search for an interface's structure with the learned potential PET-MAD, 2 runs (142 atoms): 528 to 830 s each on 32 vCPUs (AMD EPYC, Intel Xeon).", "first relaxation of a capacitor with the learned potential PET-MAD, 8 runs (178 to 214 atoms): 19 to 34 s each on 8 vCPUs (AMD EPYC, Intel Xeon).", "r²SCAN+rVV10 relaxation of a capacitor in VASP, with steps from PET-MAD, 8 runs (178 to 214 atoms): 2,200 to 5,479 s each on 32 vCPUs (AMD EPYC).", "r²SCAN+rVV10 single point of a capacitor in VASP, with Bader charges by critic2 (214 atoms): 1,446 s on 32 vCPUs (Intel Xeon).", "PBEsol, LDA, RPBE single points of a capacitor in VASP (214 atoms): 1,915 s on 32 vCPUs (AMD EPYC).", "PBEsol single point of a capacitor in VASP (214 atoms): 2,015 s on 32 vCPUs (AMD EPYC).", "r²SCAN+rVV10 single point of a capacitor with spin in VASP (214 atoms): 3,372 s on 32 vCPUs (Intel Xeon).", "TASK single point of a capacitor in VASP (214 atoms): 1,736 s on 32 vCPUs (AMD EPYC).", "r²SCAN+rVV10 band edges and Berry phase of a crystal that repeats the film's middle in VASP (12 atoms): 108 s on 32 vCPUs (AMD EPYC)."]}